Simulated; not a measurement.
{"formula": "CuSbS3", "space_group": "R-3", "property": "point defect", "of": {"defect": "interstitial S"}, "method": {"name": "HSE06 supercell at one k-point, with the atoms held where r²SCAN+rVV10 left them after a search in PBEsol, and corrected for its size", "program": "VASP 6.6.1, with our DFT code for the band gap and the permittivities, and pydefect 0.10.1 for the correction"}, "notes": ["Only its likeliest places were calculated, so a lower one may have been missed. Only the nearest neighbours are listed, so longer bonds may be left out.", "The remaining notes are on the crystal's structure and ground state.", "r²SCAN+rVV10 puts Cu's and Ag's filled d levels too high, so such a compound's gap is typically 0.6 to 1.1 eV too narrow, and can close."], "caution": "Some of these results are doubtful; see the notes after them.", "structure": {"cell": {"a": 6.282, "c": 18.16}, "sites": [["Cu", "6c", 0, 0, 0.0752], ["Sb", "6c", 0, 0, 0.3345], ["S", "18f", 0.0033, 0.3522, 0.9168]], "relaxed_in": "r²SCAN+rVV10", "starting_structure": "a calculated one from the Alexandria database"}, "values": {"host_band_gap_eV": 0.87, "stable_charges": [0], "further_charges_may_be_stable": true, "transition_levels": []}, "ground_state": {"method": "r²SCAN+rVV10", "program": "our DFT code", "energy_above_hull_meV_per_atom": 38, "magnetic_order": "none"}, "notes_on_the_results": {"notes": ["Charges from 0 to −2 were calculated, in a supercell of 60 atoms whose images lie 11.3 Å apart. There, at one mean-value k-point, away from Γ, VASP relaxed ten defect structures with PBEsol, and then, with r²SCAN+rVV10, the best at each charge that the defect held. A relaxation stops, often at its first step in the second functional, once it is predicted to gain under 4 meV more in the first or 8 meV in the second, and that gain is counted. One that runs out of steps may have up to 50 meV left. The size correction (after Kumagai and Oba) uses a static permittivity of 7.3 to 18.4 by axis, from our DFT code's perturbation theory with r²SCAN. That functional gives this crystal a direct gap of only 0.34 eV, so the permittivity is a rough one, from a coarse k-mesh that avoids the points of high symmetry.", "VASP then ran HSE06 on two of the defect's structures and on the perfect cell, with the atoms held. Those are the states that were stable in r²SCAN or might become so, and the hybrid hasn't tested any other charge. The valence-band top is the perfect cell's highest level, moved by r²SCAN's step from its k-point to the true top, and the gap of 0.9 eV is HSE06's by our DFT code. These values leave out spin–orbit coupling, which narrows the ground state's gap by 0.02 eV.", "The defect is neutral at every Fermi level, with no level found in the gap. No positive state was found to be stable in the gap. No negative state was found to be stable in the gap (though the crossing (0/−1) lies only 0.50 eV inside the conduction band).", "Counting from the valence-band top, the study from r²SCAN+rVV10's energies, in the same gap, has no level in the gap.", "At a charge of 0, it has 1 S at 1.99 Å.", "No run was made at a positive charge, since the search stops where PBEsol shows no level of the defect's own for more holes, so such a state isn't ruled out."], "on_the_method": {"known_error": "This sort of defect wasn't checked systematically, but donors' levels deeper than 0.1 eV were 0.3 eV from measured ones on average, and anion vacancies' 0.5 eV."}}, "run_times": {"this_property": ["Our DFT code, r²SCAN single point, 2 runs (10 atoms): 8 s (4×4×4 k-mesh) and 12 s (200 k-points) on 4 vCPUs (AMD EPYC).", "Our DFT code, r²SCAN single point with band energies (10 atoms, 100 k-points, bands at 112 k-points): 9 s on 16 vCPUs (AMD EPYC).", "Our DFT code, r²SCAN single point with band energies (10 atoms, 100 k-points, bands at 13 k-points): 15 s on 4 vCPUs (AMD EPYC).", "Our DFT code, HSE06 single point with band energies (10 atoms, 81 k-points, bands at 2 k-points): 77 s on 16 vCPUs (AMD EPYC).", "Our DFT code, HSE06 single point (10 atoms, 81 k-points): 57 s on 16 vCPUs (AMD EPYC).", "Our DFT code, r²SCAN single point with band energies (10 atoms, 98 k-points, bands at 4 k-points): 6 s on 4 vCPUs (AMD EPYC).", "Our DFT code, r²SCAN DFPT permittivity and Born charges with their ground state (10 atoms, 50 k-points): 2.4 min on 16 vCPUs (AMD EPYC).", "Our DFT code, r²SCAN DFPT Γ-point phonons with their ground state (10 atoms, 50 k-points): 8.3 min on 16 vCPUs (AMD EPYC).", "pydefect, finite-size charge corrections, 7 runs: 2 to 3 s each on 4 vCPUs (AMD EPYC), summing to 18 s.", "Its runs, timed or not, include those on the perfect crystal, and the semilocal search for the defect's structures."]}}